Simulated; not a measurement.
{"formula": "Bi2MgTiO6", "space_group": "R3", "property": "refractive index and optical absorption", "method": {"name": "r²SCAN by independent particles, moved to HSE06's gap, without excitons, local fields, phonons or spin–orbit coupling", "program": "dft", "known_error": "In our tests on 54 crystals with direct gaps over 1.2 eV, it missed the refractive index measured below the gap by 3% on average, while Abbe numbers were about a quarter too high, and absorption near the edge was often only half the measured."}, "notes": ["If p, d or f levels of Bi form a band edge, spin–orbit coupling mixes them, which can brighten a weak or forbidden transition, though not one that parity forbids.", "The onsets share the error of HSE06's gap. In our tests on 35 oxides of early transition metals to which it gave over 4 eV, HSE06's gap was always wider than the measured one, mostly an edge of absorption, by 1.0 eV on average.", "Coordinates of k are in the reciprocal axes of the conventional cell.", "The remaining notes are on the crystal's structure and ground state.", "With spin–orbit coupling a gap in r²SCAN is usually too narrow, so it needn't be nearer the real one than the gap without."], "caution": "Some of these results are doubtful; see the notes after them.", "values": {"refractive_index_at_long_wavelengths": 2.35, "electronic_permittivity": 5.51, "refractive_index_at_589_nm": 2.44, "refractive_index_at_589_nm_by_polarisation": {"across c": 2.48, "along c": 2.37}, "birefringence_at_long_wavelengths": 0.088, "birefringence_at_589_nm": 0.109, "abbe_number": 20, "onset_of_direct_absorption_at_1_per_μm_eV": 4.15, "onset_above_band_gap_eV": 0.13, "onset_of_direct_absorption_at_10_per_μm_eV": 4.25, "direct_absorption_at_589_nm_per_μm": 0, "efficiency_of_an_ideal_solar_cell_0.5_μm_thick_by_direct_absorption_percent": 0.0}, "structure": {"cell": {"a": 5.589, "c": 13.98}, "sites": [["Bi", "3a", 0, 0, 0], ["Bi", "3a", 0, 0, 0.493], ["Mg", "3a", 0, 0, 0.7162], ["Ti", "3a", 0, 0, 0.2173], ["O", "9b", 0.1041, 0.3623, 0.7821], ["O", "9b", 0.1108, 0.7722, 0.2795]], "relaxed_in": "r²SCAN", "starting_structure": "a calculated one from the Materials Project"}, "ground_state": {"method": "r²SCAN", "program": "dft", "energy_above_hull_meV_per_atom": 14, "magnetic_order": "none"}, "notes_on_the_results": {"notes": ["Every transition is moved up by 0.86 eV, which makes the least direct gap 4.08 eV, as in HSE06. The band gap in HSE06 is 4.01 eV, and without phonons nothing is absorbed between the two.", "The transition across r²SCAN's least direct gap, at the zone-boundary point k = (0, 0, 1.5), is weak: its Kane energy 2|p|²/m is 0.10 eV, as a mean over polarisations (0.00 across c and 0.29 along c). The first transition at that point whose mean Kane energy is 1 eV or more lies 1.50 eV higher.", "The polarisations' onsets lie close together: their spread, from where one reaches 1 per μm to where all do, is 0.04 eV.", "Up to 11 eV, the mean ε₂, smoothed, has peaks of 5.2 at 4.6 eV, 8.6 at 5.7 eV and 9.0 at 7.6 eV.", "Spin–orbit coupling, which is left out, narrows the least direct gap by 0.35 eV, and may move the onsets by as much.", "The remaining notes are on the crystal's structure and ground state.", "Without spin–orbit coupling, a wide gap in r²SCAN of an oxide of Bi is typically within about 10% of the measured edge of absorption."]}, "run_times": {"this_property": ["HSE06 single point with band energies (10 atoms, 50 k-points, bands at 5 k-points): 16 s on 16 vCPUs (AMD EPYC).", "r²SCAN single point with independent-particle optics, 2 runs (10 atoms, 5×5×5 k-mesh): 12 s (1 k-point for the optics, 21 empty bands) and 3.6 min (34 empty bands) on 4 vCPUs (AMD EPYC).", "Together these used 19 vCPU-minutes."]}}